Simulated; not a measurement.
{"formula": "PbSe2", "space_group": "I4/mcm", "property": "band gap", "method": {"name": "HSE06, without phonons or spin–orbit coupling, but for the values that name the coupling", "program": "dft"}, "notes": ["HSE06's band edges were sought on its k-mesh, at points where the ground state's bands lie at or near their edges, and where its own levels pointed to a narrower gap. So a place that symmetry doesn't fix is usually taken from those bands, and is only rough.", "The change that spin–orbit coupling makes to the gap is from HSE06 made self-consistent with it.", "In our tests on 16 gaps under 4 eV, HSE06 with the coupling was 0.2 eV narrower than measured on average, and it can be 1 eV narrower in an ionic crystal.", "Coordinates of k are in the reciprocal axes of the conventional cell."], "caution": "Some of these results are doubtful; see the notes after them.", "values": {"band_gap_eV": 0.13, "gap_type": "indirect", "valence_top_at": "zone-boundary point k = (0, 0, 1)", "conduction_bottom_at": "near k = (0.77, 0.23, 0)", "least_direct_gap_eV": 0.73, "least_direct_gap_at": "near k = (0.81, 0.19, 0)", "band_gap_with_spin_orbit_eV": 0.0}, "structure": {"cell": {"a": 6.445, "c": 7.728}, "sites": [["Pb", "4a", 0, 0, 0.25], ["Se", "8h", 0.1303, 0.6303, 0]], "relaxed_in": "r²SCAN+rVV10", "starting_structure": "a calculated one from the Materials Project"}, "ground_state": {"method": "r²SCAN+rVV10", "program": "dft", "energy_above_hull_meV_per_atom": 31, "band_gap_eV": 0.0, "band_gap_with_spin_orbit_eV": 0.0, "magnetic_order": "none"}, "notes_on_the_results": {"notes": ["With the coupling, any gap is under 0.05 eV.", "The remaining notes are on the crystal's structure and ground state.", "The ground state's bands, in r²SCAN+rVV10, touch or overlap only slightly, and that functional can close a real gap."], "on_the_method": {"known_error": "In our tests on 27 semiconductors to which it gave under 1 eV, HSE06 missed the measured gap by 0.2 eV on average."}}, "run_times": {"this_property": ["HSE06 single point with band energies, 3 runs (6 atoms, 5×5×5 k-mesh): from 60 s (bands at 6 k-points) to 1.8 min (bands at 4 k-points) on 16 vCPUs, summing to 3.9 min.", "HSE06+SOC single point with band energies (6 atoms, 5×5×5 k-mesh, bands at 3 k-points): 5.0 min on 16 vCPUs (AMD EPYC).", "Together these used 2.3 vCPU-hours."]}}